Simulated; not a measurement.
{"formula": "Ba2Pd4AlSn", "space_group": "P-3m1", "property": "relaxed structure and formation energy", "method": {"name": "r²SCAN", "program": "dft", "known_error": "On alloys and other crystals with few anions or none in our tests, it missed measured formation enthalpies by 0.05 eV per atom and volumes by 1.5% on average. Its competing phases and elements may have used any of our builds. Put on one zero, their energies agreed within 0.13 meV per atom in nine of ten, but about one magnetic run in fifty ended in another state."}, "notes": ["A learned potential took the relaxation's first steps, and DFT finished it. No distortion of lower symmetry was looked for, except any that an order of spins or orbitals brings, so the crystal may be unstable against one.", "The values with spin–orbit coupling rest on a further run, with no atom moved. All the others leave it out.", "The hull is built from a list of measured and predicted phases of these elements, in the same method. Most of those were relaxed by a learned potential and then loosely by DFT, which in a few left the potential's cell as it was.", "In our tests the cohesive energies of 22 transition metals missed by 0.4 eV per atom on average, and a compound carries its elements' errors in proportion.", "The states at the Fermi level are averaged over about 0.1 eV.", "A label such as Pd1 counts that element's sites, in the structure's order.", "The formation energy is relative to bcc Ba, fcc Pd (ferromagnetic in r²SCAN, unlike the real metal; the moments lower that metal by about 10 meV per Pd atom), fcc Al and grey Sn.", "Our list of phases has no other structure of this formula, so none was compared.", "r²SCAN puts grey tin, the reference for Sn, about 0.1 eV per atom too far below white tin, the metal (against the real difference in Mehl et al., arXiv:2010.07168). So a metal's formation energy can be about 0.1 eV too high for each Sn atom, as our fit to measured intermetallics also finds, with a wide scatter. That changes its energy above the hull only where elemental Sn is a competing phase."], "values": {"formation_energy_eV_per_atom": -0.719, "energy_above_hull_meV_per_atom": 68, "cohesive_energy_eV_per_atom": 4.13, "band_gap_eV": 0.0, "states_at_fermi_level_per_eV_per_atom": 0.54, "unenhanced_sommerfeld_coefficient_mJ_per_K2_per_mol_of_atoms": 1.28, "density_g_per_cm3": 7.01, "volume_Å3_per_atom": 25.06, "magnetic_order": "none", "formation_energy_with_spin_orbit_eV_per_atom": -0.716, "band_gap_with_spin_orbit_eV": 0.0, "states_at_fermi_level_with_spin_orbit_per_eV_per_atom": 0.54, "dimensions_of_bonding": 3, "is_polar": false, "nearest_neighbours_Å": {"Pd–Al": 2.65, "Pd–Sn": 2.67, "Ba–Pd": 3.23}, "neighbours": {"Ba": "8 Pd at 3.23 to 3.51 Å, 3 Al at 3.82 Å and 3 Sn at 3.87 Å", "Pd1": "3 Sn at 2.67 Å, 3 Pd at 2.82 Å and 4 Ba (1 at 3.38 and 3 at 3.50 Å)", "Pd2": "3 Al at 2.65 Å, 3 Pd at 2.77 Å and 4 Ba (1 at 3.23 and 3 at 3.51 Å)", "Al": "6 Pd at 2.65 Å and 6 Ba at 3.82 Å [icosahedron]", "Sn": "6 Pd at 2.67 Å and 6 Ba at 3.87 Å [icosahedron]"}, "lowest_mixture_of_other_formulas": [{"formula": "Ba2Pd2Sn", "space_group": "Fdd2", "share_of_atoms": 0.625, "formation_energy_eV_per_atom": -0.762, "structure_is_by_analogy": true}, {"formula": "Pd2Al", "space_group": "Pnma", "share_of_atoms": 0.375, "formation_energy_eV_per_atom": -0.828, "structure_is_from": "the Materials Project"}], "energy_above_that_mixture_meV_per_atom": 68}, "structure": {"cell": {"a": 4.531, "c": 11.275}, "sites": [["Ba", "2d", "1/3", "2/3", 0.2471], ["Pd", "2d", "1/3", "2/3", 0.5466], ["Pd", "2d", "1/3", "2/3", 0.9603], ["Al", "1a", 0, 0, 0], ["Sn", "1b", 0, 0, 0.5]], "relaxed_in": "r²SCAN", "before_relaxation": {"source": "a calculated one from the Open Quantum Materials Database", "space_group": "P-3m1", "cell": {"a": 4.573, "c": 11.222}, "sites": [["Ba", "2d", "1/3", "2/3", 0.2474], ["Pd", "2d", "1/3", "2/3", 0.548], ["Pd", "2d", "1/3", "2/3", 0.9584], ["Al", "1a", 0, 0, 0], ["Sn", "1b", 0, 0, 0.5]]}}, "notes_on_the_results": {"notes": ["No lower state came from starting with parallel spins."]}, "run_times": {"relaxation_and_ground_state": ["The learned potential PET-MAD, first guess at the structure, which DFT may not use (8 atoms): 13 s on 4 vCPUs (AMD EPYC).", "r²SCAN single point, 5 runs (8 atoms): from 11 s (50 k-points, spin-polarised) to 21 s (605 k-points) on 4 vCPUs (AMD EPYC), summing to 77 s.", "r²SCAN relaxation (8 atoms, 243 k-points, 5 steps): 9 s on 16 vCPUs (AMD EPYC).", "r²SCAN single point with band energies (8 atoms, 243 k-points, bands at 139 k-points): 12 s on 16 vCPUs (AMD EPYC).", "r²SCAN single point with density of states (8 atoms, 144 k-points, 1,152-point k-mesh for the density of states): 11 s on 16 vCPUs (AMD EPYC).", "r²SCAN+SOC single point with density of states (8 atoms, 144 k-points, 1,152-point k-mesh for the density of states): 21 s on 16 vCPUs (AMD EPYC).", "Together these used 20 vCPU-minutes."]}}